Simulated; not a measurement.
{"formula": "ZrO2", "space_group": "Fm-3m", "property": "core-level binding energy in X-ray photoemission", "of": {"line": "O 1s"}, "method": {"name": "HSE06 without the valence electrons' spin–orbit coupling, with a core electron taken out of one atom in a supercell of 48 atoms, and the valence electrons relaxed (ΔSCF)", "program": "dft", "known_error": "In our tests without moments, this calculation in HSE06 missed 25 measured lines of B to Ti by 0.45 eV on average, mostly on the low side."}, "notes": ["The hole leaves the supercell charged. The DFT code adds 0.48 eV for its periodic images, with the electrons' permittivity of 5.3 that it gives in r²SCAN.", "Counted from the valence band's top, an energy tells as much of that top as of the atom's charge, and a spectrum that is counted from the Fermi level would lie higher.", "The energies are the calculation's own, with no measured line to set their scale. In the supercell, the DFT code's search for a lower state of the electrons was off. Satellites, vibrations and surfaces are left out.", "The remaining notes are on the crystal's structure and ground state.", "A real form can lie above another if it is made at high pressure or temperature. DFT can also misrank two forms, as r²SCAN puts rutile above anatase, and hcp Co above bcc.", "The gap in r²SCAN is typically 20 to 30% too narrow, by our tests."], "values": {"binding_energy_from_the_valence_band_top_eV": 526.66, "counted_from": "the valence band's top"}, "structure": {"cell": {"a": 5.089}, "sites": [["Zr", "4a", 0, 0, 0], ["O", "8c", 0.25, 0.25, 0.25]], "relaxed_in": "r²SCAN", "starting_structure": "a measured one from the Crystallography Open Database"}, "ground_state": {"method": "r²SCAN", "program": "dft", "energy_above_hull_meV_per_atom": 56, "magnetic_order": "none"}, "notes_on_the_results": {"notes": ["The same calculation in plain r²SCAN gives 527.98 eV. Part of that difference is the core's own, and alike in all of the element's crystals.", "The remaining notes are on the crystal's structure and ground state.", "The crystal lies 56 meV per atom above another structure of this formula, a measured one (COD 2300296) in space group P2_1/c."]}, "run_times": {"this_property": ["HSE06 single point (3 atoms, 128 k-points): 6 s on 16 vCPUs (AMD EPYC).", "r²SCAN DFPT permittivity and Born charges with their ground state (3 atoms, 7×7×7 k-mesh, further k-points of its own for the field's response): 7 s on 4 vCPUs (AMD EPYC).", "pydefect, image-charge correction: 2 s on 4 vCPUs (Intel Xeon).", "HSE06 ΔSCF core-level binding energy from a ground state and a spin-polarised core-hole run (48 atoms, 2×2×2 k-mesh): 2.9 min on 16 vCPUs (AMD EPYC).", "r²SCAN single point (3 atoms, 128 k-points): 4 s on 4 vCPUs (AMD EPYC).", "r²SCAN ΔSCF core-level binding energy from a ground state and a spin-polarised core-hole run (48 atoms, 2×2×2 k-mesh): 27 s on 16 vCPUs (AMD EPYC).", "Together these used 56 vCPU-minutes."]}}